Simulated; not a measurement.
{"formula": "Hf3ZrSe8", "space_group": "R-3m", "property": "electric field gradients and quadrupole couplings", "method": {"name": "r²SCAN+rVV10", "program": "dft", "known_error": "In our tests on 74 crystals, 83 quadrupole couplings of various elements lay typically 10% from the measured ones, and within 25% four times in five, though small ones can be far off."}, "notes": ["The gradients are for atoms at rest. Vzz is the tensor's principal value of largest size. A coupling is the size of eQVzz/h, for the isotope's tabulated quadrupole moment Q (Stone, IAEA, INDC(NDS)-0833, 2021). A site's number counts its element's sites in the structure's order.", "Spin–orbit coupling is left out, which can move the gradients at and beside Hf. In our tests it moved some heavy elements' by next to nothing, and Bi's in Bi₂Se₃ by over half.", "The remaining notes are on the crystal's structure and ground state.", "With spin–orbit coupling a gap in r²SCAN+rVV10 is usually too narrow, so it needn't be nearer the real one than the gap without."], "caution": "The crystal's structure or ground state is in some doubt; see the notes after the results.", "values": {"sites": {"Hf": {"Vzz_1e21_V_per_m2": -5.14, "asymmetry": 0.07, "Vzz_axis": "at 52° to its shortest bond (to Se)", "isotope": "177Hf", "quadrupole_coupling_size_MHz": 419, "highest_NQR_line_MHz": 89.8}, "Zr": {"Vzz_1e21_V_per_m2": -1.92, "asymmetry": 0.0, "isotope": "91Zr", "quadrupole_coupling_size_MHz": 8.17, "highest_NQR_line_MHz": 2.45}, "Se1": {"Vzz_1e21_V_per_m2": -0.94, "asymmetry": 0.01}, "Se2": {"Vzz_1e21_V_per_m2": 0.68, "asymmetry": 0.48}}}, "structure": {"cell": {"a": 7.526, "c": 19.068}, "sites": [["Hf", "9d", 0.5, 0, 0.5], ["Zr", "3b", 0, 0, 0.5], ["Se", "6c", 0, 0, 0.2483], ["Se", "18h", 0.1654, 0.8346, 0.0848]], "relaxed_in": "r²SCAN+rVV10", "starting_structure": "a calculated one from the Alexandria database"}, "ground_state": {"method": "r²SCAN+rVV10", "program": "dft", "energy_above_hull_meV_per_atom": 9, "magnetic_order": "none"}, "notes_on_the_results": {"notes": ["Among the atoms of Hf, Vzz lies along 3 different directions.", "The remaining notes are on the crystal's structure and ground state.", "The crystal's relaxation began in space group C2/m with 12 atoms in the primitive cell, and ended within 0.03 Å of the higher symmetry of space group R-3m.", "At its size, the gap in r²SCAN+rVV10 is typically 20 to 40% too narrow, by our tests, and can be under half the real one."]}, "run_times": {"this_property": ["r²SCAN+rVV10 single point with electric field gradients (12 atoms, 5×5×5 k-mesh): 16 s on 16 vCPUs (AMD EPYC)."]}}